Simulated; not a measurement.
{"formula": "Mg14CoSb", "space_group": "P-6m2", "property": "electric field gradients and quadrupole couplings", "method": {"name": "r²SCAN", "program": "dft", "known_error": "These runs use the DFT code's usual PAW data, as the ground state did."}, "notes": ["The gradients are for atoms at rest. Vzz is the tensor's principal value of largest size. A coupling is the size of eQVzz/h, for the isotope's tabulated quadrupole moment Q (Stone, IAEA, INDC(NDS)-0833, 2021). A site's number counts its element's sites in the structure's order.", "Spin–orbit coupling is left out, which can move the gradients at and beside Sb. In our tests it moved some heavy elements' by next to nothing, and Bi's in Bi₂Se₃ by over half.", "The remaining notes are on the crystal's structure and ground state.", "r²SCAN puts the magnetic metals Cr, Fe and Co too low in energy beside many of their compounds, so one that has been made can seem unstable, most of all where that element is among its competing phases.", "r²SCAN can give a metal moments that are too large, or that the real one lacks, and can choose the wrong order."], "caution": "Some of these results are doubtful; see the notes after them.", "values": {"sites": {"Mg1": {"Vzz_1e21_V_per_m2": 0.05, "asymmetry": 0.41, "isotope": "25Mg", "quadrupole_coupling_size_MHz": 0.26, "highest_NQR_line_MHz": 0.076}, "Mg2": {"Vzz_1e21_V_per_m2": 0.36, "asymmetry": 0.41, "isotope": "25Mg", "quadrupole_coupling_size_MHz": 1.73, "highest_NQR_line_MHz": 0.502}, "Mg3": {"Vzz_1e21_V_per_m2": 0.97, "asymmetry": 0.27, "isotope": "25Mg", "quadrupole_coupling_size_MHz": 4.68, "highest_NQR_line_MHz": 1.38}, "Mg4": {"Vzz_1e21_V_per_m2": 0.68, "asymmetry": 0.41, "isotope": "25Mg", "quadrupole_coupling_size_MHz": 3.27, "highest_NQR_line_MHz": 0.95}, "Co": {"Vzz_1e21_V_per_m2": -2.84, "asymmetry": 0.12, "isotope": "59Co", "quadrupole_coupling_size_MHz": 28.9, "highest_NQR_line_MHz": 6.18}, "Sb": {"Vzz_1e21_V_per_m2": 6.85, "asymmetry": 0.01, "Vzz_axis": "along c", "isotope": "121Sb", "quadrupole_coupling_size_MHz": 89.9, "highest_NQR_line_MHz": 27.0}}}, "structure": {"cell": {"a": 6.264, "c": 10.115}, "sites": [["Mg", "2g", 0, 0, 0.2517], ["Mg", "3j", 0.8351, 0.1649, 0], ["Mg", "3k", 0.8329, 0.1671, 0.5], ["Mg", "6n", 0.4966, 0.5034, 0.2373], ["Co", "1c", "1/3", "2/3", 0], ["Sb", "1d", "1/3", "2/3", 0.5]], "relaxed_in": "r²SCAN", "starting_structure": "a calculated one from the Alexandria database"}, "ground_state": {"method": "r²SCAN", "program": "dft", "energy_above_hull_meV_per_atom": 114, "magnetic_order": "antiferromagnetic"}, "notes_on_the_results": {"notes": ["At Sb, a coarser mesh of k-points changes the gradient by 17%.", "At Mg1, Mg2, Mg3, Mg4 and Co, a coarser mesh of k-points may change the gradient by up to a quarter, or by 0.04 × 10²¹ V/m² where it is small.", "The gradients are those of the magnetic state, whose order, uneven filling of the orbitals or slight distortion can give a site a gradient or an asymmetry that the structure's symmetry forbids. Where it makes a site's atoms differ, the largest is given. Vzz runs from −0.36 to +0.36 at Mg2 and from +0.64 to +0.68 at Mg4. An NQR line leaves out the hyperfine field of that order, which would split it.", "The remaining notes are on the crystal's structure and ground state.", "In its magnetic order, a distortion strains the crystal by up to 0.2% and shifts atoms by up to 0.02 Å, which is averaged out in the structure that is given."]}, "run_times": {"this_property": ["r²SCAN single point with electric field gradients (32 atoms, 160 k-points, spin-polarised): 1.9 min on 16 vCPUs (Intel Xeon).", "r²SCAN single point with electric field gradients on a coarser k-mesh as a check (32 atoms, 80 k-points, spin-polarised): 62 s on 16 vCPUs (Intel Xeon).", "Together these used 47 vCPU-minutes."]}}